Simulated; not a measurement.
{"formula": "Fe2TiO5", "space_group": "Cmc2_1", "property": "magnetic ground state among collinear orders", "method": {"name": "r²SCAN+U (U = 2.5 eV on Fe and 1.4 eV on Ti)", "program": "dft", "known_error": "On oxides and halides with a U in our tests, it told rightly whether a magnet has a net moment or is an antiferromagnet in 158 of 184, missed measured ordered moments by 0.3 μB on average, and gave an order to 10 of 11 that really have none. Its competing phases and elements may have used any of our builds. Put on one zero, their energies agreed within 0.13 meV per atom in nine of ten, but about one magnetic run in fifty ended in another state."}, "notes": ["The moments are spins alone, and a site's is that within a sphere whose radius is about 0.4 of its atom's shortest bond.", "A label such as Fe1 counts that element's sites, in the structure's order.", "In our tests on oxides, the gap in r²SCAN with a U missed measured ones by 0.5 eV on average, and was about as often too wide as too narrow."], "caution": "Some of these results are doubtful; see the notes after them.", "structure": {"cell": {"a": 3.734, "b": 9.806, "c": 9.997}, "sites": [["Fe", "4a", 0, 0.138, 0], ["Fe", "4a", 0, 0.189, 0.3184], ["Ti", "4a", 0, 0.133, 0.6289], ["O", "4a", 0, 0.0461, 0.1822], ["O", "4a", 0, 0.0494, 0.4525], ["O", "4a", 0, 0.2364, 0.8112], ["O", "4a", 0, 0.3037, 0.4971], ["O", "4a", 0, 0.3163, 0.1395]], "relaxed_in": "r²SCAN+U (U = 2.5 eV on Fe and 1.4 eV on Ti)", "starting_structure": "a calculated one from the Alexandria database"}, "values": {"magnetic_order": "antiferromagnetic", "kind_of_order_is_decided_in_this_method": true, "net_moment_μB_per_formula_unit": 0.0, "site_moments_μB": {"Fe1": [3.86, -3.86], "Fe2": [3.89, -3.89], "O3": [0.06, -0.06], "O4": [0.07, -0.07]}, "list_of_orders": [{"order": "the ground state's order (spins opposed in half of the Fe1–Fe2 pairs at 3.11 Å, all at 3.21 Å, all at 3.73 Å, all of the Fe1–Fe1 pairs at 3.75 Å and all of the Fe2–Fe2 pairs at 3.75 Å)", "energy_meV_per_magnetic_atom": -151}, {"order": "spins opposed in half of the Fe1–Fe2 pairs at 3.11 Å, none at 3.21 Å, all at 3.73 Å, all of the Fe1–Fe1 pairs at 3.75 Å and all of the Fe2–Fe2 pairs at 3.75 Å", "energy_meV_per_magnetic_atom": -148}, {"order": "spins opposed in half of the Fe1–Fe2 pairs at 3.11 Å, all at 3.21 Å, none at 3.73 Å, all of the Fe1–Fe1 pairs at 3.75 Å and all of the Fe2–Fe2 pairs at 3.75 Å", "energy_meV_per_magnetic_atom": -89}, {"order": "parallel spins", "energy_meV_per_magnetic_atom": 0}]}, "ground_state": {"method": "r²SCAN+U", "program": "dft", "energy_above_hull_meV_per_atom": 19}, "notes_on_the_results": {"notes": ["By their coarse meshes of k-points, the list's energies can be several meV off.", "Spins are opposed in half of the Fe1–Fe2 pairs at 3.11 Å and in all at 3.22 Å. The pairs that O bridges at over 140° are Fe–O–Fe at 3.69 Å (150°) and 3.73 Å (146°), all opposed.", "This is the lowest state found from 15 collinear starts. The list's distances and energies, per Fe, are from rougher runs with fewer k-points, on the structure relaxed from parallel spins. With the two compared states relaxed and with the full k-points, this state lies 159 meV per Fe below parallel spins. The list leaves out further states, from −81 up.", "In its magnetic order, a distortion shifts atoms by up to 0.01 Å, which is averaged out in the structure that is given."]}}